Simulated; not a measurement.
{"formula": "NaCdSbS3", "space_group": "C2/c", "property": "large polarons", "method": {"name": "r²SCAN, by Fröhlich's model and Feynman's solution of it, from the band masses, the Born charges and the vibrations at Γ", "program": "dft", "known_error": "In our tests on six simple semiconductors and halides, the electrons' coupling lay within 20% of the value that follows from measurements in five (listed by Devreese, arXiv:cond-mat/0004497) and was half of it in CuCl (whose measured phonon we took from memory), and holes, edges of d or f bands and compounds of Pb, Bi or Po weren't tested."}, "notes": ["Spin–orbit coupling is left out. Where an edge is made of the levels of Sb, other than s levels, it can change that carrier's mass severalfold, and the other values change with the mass.", "Masses are in electron masses, at the polar phonons' energy from each band edge, and α is the Fröhlich coupling. The model leaves out short-range forces, which can trap a carrier whatever its α.", "Here k is in the reciprocal vectors of the cell that is given.", "The remaining notes are on the crystal's structure and ground state.", "The gap in r²SCAN is typically 20 to 30% too narrow, by our tests."], "values": {"electron_frohlich_coupling": 1.39, "electron_polaron_binding_meV": 40, "electron_polaron_mass_m_e": 0.64, "hole_frohlich_coupling": 2.28, "hole_polaron_binding_meV": 66, "hole_polaron_mass_m_e": 2.4, "mean_longitudinal_polar_phonon_meV": 28}, "structure": {"cell": {"a": 8.21, "b": 8.263, "c": 17.132, "beta": 103.1}, "sites": [["Na", "8f", 0.1621, 0.1498, 0.0792], ["Cd", "4e", 0, 0.3789, 0.25], ["Cd", "4e", 0, 0.8721, 0.25], ["Sb", "8f", 0.1791, 0.3761, 0.5949], ["S", "8f", 0.0492, 0.4354, 0.4009], ["S", "8f", 0.0974, 0.0743, 0.9032], ["S", "8f", 0.2493, 0.3317, 0.742]], "relaxed_in": "r²SCAN", "starting_structure": "a calculated one from the Materials Project"}, "ground_state": {"method": "r²SCAN", "program": "dft", "energy_above_hull_meV_per_atom": 10, "magnetic_order": "none"}, "notes_on_the_results": {"notes": ["ε∞ is 6.43 and ε₀ is 14.6, and 1/ε∞ − 1/ε₀, as a mean over directions, is 0.0872. The longitudinal polar modes that screen most lie between 10 and 42 meV. One mean stands for them only roughly.", "Electrons, at Γ: the conductivity mass is 0.50, and α uses ⟨√m⟩² = 0.50. Summed over the polar modes, α is 1.39, and with a mean phonon of 28 meV the length √(ħ/2mω) is 16.5 Å. The polaron is bound by 40.0 meV, and its mass is 0.64.", "Holes, at a point near k = (0, 0.9, 0): the conductivity mass is 1.5, and α uses ⟨√m⟩² = 1.3. Summed over the polar modes, α is 2.28, and with a mean phonon of 28 meV the length √(ħ/2mω) is 10.1 Å. The polaron is bound by 66.4 meV, and its mass is 2.4.", "Each band within 0.12 eV of an edge is calculated out to 0.4 Å⁻¹ from it, and interpolated smoothly between the calculated directions. The conductivity mass is from the carriers' mean squared speed in those bands, by Boltzmann's weights. Their kT is set to two fifths of the phonons' energy, so that a parabolic band's current would be carried at that energy.", "For the coupling and the range of masses, a band is taken as a parabola in each direction, which understates α and the polaron's mass where it flattens further out. Where it doesn't reach the phonons' energy, the parabola is fitted where it comes nearest to that, and is rough. In the coupling, a split-off band counts by its Boltzmann factor at 300 K, or is left out if it's over 0.04 eV away and flat in some direction. A polaron's mass is the conductivity mass times the factor that Feynman's whole solution gives for the ellipsoid that best fits its band."]}, "run_times": {"this_property": ["r²SCAN DFPT Γ-point phonons, permittivity and Born charges with their ground state (24 atoms, 32 k-points, further k-points of its own for the field's response): 91 s on 16 vCPUs (AMD EPYC).", "r²SCAN single point with band energies, 4 runs (24 atoms, 18 k-points): from 6 s (bands at 20 k-points) to 33 s (bands at 197 k-points) on 16 vCPUs (AMD EPYC), summing to 66 s.", "r²SCAN single point with band energies, 2 runs (24 atoms, 18 k-points, bands at 1 k-point): 8 to 9 s each on 4 vCPUs (AMD EPYC).", "Together these used 43 vCPU-minutes."]}}